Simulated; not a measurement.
{"formula": "Bi2FeGaO6", "space_group": "Cm", "property": "lattice thermal conductivity", "of": {"temperature_K": 300}, "method": {"name": "harmonic phonons by finite displacements in r²SCAN+U", "program": "Our DFT code for the forces and phonopy 4.13 for the interpolation, with our own scripts for the force constants and sums", "known_error": "In our tests of r²SCAN, 11 of 136 crystals with a measured structure had an imaginary mode, and in 7 crystals whose lowest mode was at 20i to 73i cm⁻¹, VASP's lay within 9 cm⁻¹ of it."}, "notes": ["The vibrations are calculated without spin–orbit coupling, which can shift them with such heavy atoms.", "The remaining notes are on the crystal's structure and ground state.", "In our tests on oxides, the gap in r²SCAN with a U missed measured ones by 0.5 eV on average, and was about as often too wide as too narrow.", "With spin–orbit coupling a gap in r²SCAN+U is usually too narrow, so it needn't be nearer the real one than the gap without.", "r²SCAN+U can choose the wrong magnetic order, or give one to a crystal that really has none."], "structure": {"cell": {"a": 9.554, "b": 7.333, "c": 3.809, "beta": 93.58}, "sites": [["Bi", "4b", 0, 0.2497, 0], ["Fe", "2a", 0.285, 0, 0.4309], ["Ga", "2a", 0.7839, 0, 0.4304], ["O", "2a", 0.092, 0, 0.3791], ["O", "2a", 0.3503, 0, 0.9337], ["O", "2a", 0.5923, 0, 0.3797], ["O", "2a", 0.8481, 0, 0.93], ["O", "4b", 0.3571, 0.2542, 0.4254]], "relaxed_in": "r²SCAN+U (U = 2.5 eV on Fe)", "starting_structure": "a calculated one from the Alexandria database"}, "values": {"conductivity_W_per_m_K": null}, "ground_state": {"method": "r²SCAN+U", "program": "our DFT code", "energy_above_hull_meV_per_atom": 21, "magnetic_order": "antiferromagnetic"}, "notes_on_the_results": {"notes": ["No conductivity was calculated, since the Boltzmann equation needs every phonon to be real.", "There are imaginary modes at 2 of the 6 wavevectors that were calculated. The lowest calculated mode is 41i cm⁻¹ at Γ. It has 65% of its kinetic energy on Bi and 32% on O. O moves furthest. So the crystal would distort at 0 K, unless zero-point motion prevents it. Heat can make such a structure stable, which harmonic phonons can't show. The interpolation between the waves goes down to 59i cm⁻¹, which may be its own error."]}, "run_times": {"this_property": ["Our DFT code, r²SCAN+U single point, 153 runs (spin-polarised): from 12 s (20 atoms, 120 k-points) to 3.0 min (40 atoms, 60 k-points) on 16 vCPUs, summing to 3.3 h.", "Our DFT code, PBEsol+U single point (20 atoms, 36 k-points, spin-polarised): 25 s on 4 vCPUs (Intel Xeon).", "Our DFT code, PBEsol+U single point (20 atoms, 144 k-points, spin-polarised): 19 s on 16 vCPUs (Intel Xeon).", "Our DFT code, PBEsol+U relaxation (20 atoms, 36 k-points, spin-polarised, 7 steps): 17 s on 16 vCPUs (Intel Xeon).", "Our DFT code, PBEsol+U single point with band energies, 2 runs (20 atoms, 144 k-points, spin-polarised): 32 s (bands at 5 k-points) and 47 s (bands at 77 k-points) on 16 vCPUs (Intel Xeon).", "Our DFT code, PBEsol+U DFPT permittivity and Born charges with their ground state (20 atoms, 60 k-points, further k-points of its own for the field's response, spin-polarised): 58 s on 16 vCPUs (Intel Xeon).", "phonopy, phonon spectrum and thermal properties from given force constants (10 atoms): 3 s on 4 vCPUs (Intel Xeon).", "phonopy, phonon density of states from given force constants (10 atoms): 2 s on 4 vCPUs (Intel Xeon).", "Together these used 54 vCPU-hours."]}}